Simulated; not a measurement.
{"title": "H• breaking the last Ge–Si back bond of (*Si)GeHF₂, from the Ge side, on Si(111), with one H on each top Si atom", "sort": "a radical's attack on the last back bond", "process": "chemical etching, by neutral molecules or atoms in a vacuum, with no ions, light or solvent", "equation": "(*Si)GeHF₂ + H(g) → *Si• + GeH₂F₂(g)", "notation": "A star marks an atom that is bound to the rest of the solid, a dot a dangling bond, and (g) one molecule or atom in the gas.", "surface": "Si(111), with one H on each top Si atom. In place of one H, a further Ge atom with H, F and F was bound to the surface.", "molecules": ["H, hydrogen atom"], "series": [{"series": "A radical breaks one of a surface atom's bonds (the etchant: H; the surface: Si(111), with one H on each top Si atom; the site: 1; the bond: to *Si (a back bond); the atom's bonds to the solid: 1; the atom that the radical attacks: the reacting one; the added atom: Ge)", "what_changes": "the atom's end groups", "here": "HF₂"}], "method": {"slab": "The slab was cut from the bulk crystal, with 3 bilayers and an H-capped back. The lowest bilayer and its H are held. For this record DFT relaxed all but the 27 held atoms of the slab's 75 (GeSi₅₄H₁₈F₂), in a periodic cell of 11.53 by 11.53 Å at 120° (1.15 nm²) that is 27.5 Å high. The cell's sides and the held atoms' places were set beforehand, with our DFT code, another plane-wave PAW code.", "dft": "Plane-wave PAW DFT in VASP 6.6.1, with a cutoff of 500 eV, a 2×2 mesh of k-points shifted from Γ by 0.5 and 0.5 of a step, Gaussian smearing of 0.01 eV and a dipole correction. Each gas is one molecule in a box, at the same cutoff. The PAW datasets are VASP's F_GW_new, Ge_d, H_GW and Si, whose projectors are applied in real space on slabs. Structures were converged on r²SCAN+rVV10's own forces, to 0.03 eV/Å unless a doubt says otherwise, by our optimiser, in which a learned potential only chooses the next point. Each energy is then a single point from a fresh start, with its total moment held at a whole number. Where a closed shell on a slab had orbitals that polarise easily, or a narrow gap, a start with opposed moments was tried too, and a triplet if that won, if the gap was narrow or, in r²SCAN+rVV10, if one atom had filled and empty levels close together. A molecule with a small gap was tried at other total moments. Other methods began from r²SCAN+rVV10's moments, and on a slab kept an open shell's total. The lowest state is given, and that search can miss a lower one. The values in HSE06-D3(BJ), rev-vdW-DF2 and RPBE are such single points on r²SCAN+rVV10's structures, and not those methods' own minima or saddles. RPBE has no dispersion term, so can put a state that dispersion binds, as it does a large adsorbed molecule, far too high. Short launches in RPBE start each run, seed its spins, and print the charges of r²SCAN+rVV10's orbitals, which they then hold still. Their energies and forces, of which VASP can warn, aren't used. HSE06's exact exchange is on VASP's coarser grid (PRECFOCK = Fast), which by an estimate puts about 1% of such cases off by 0.02 to 0.05 eV, or over 10% of a small value.", "search": "Paths were searched with the potential PET-MAD (PET-MAD-S 1.6, learned from r²SCAN without spin), with D3(BJ) added. From 1 choice of reacting atoms it relaxed 80 poses with the bonds half made, tried to climb from 3 of them to saddles, and drove the bonds from 26 other starts, and found 0 paths. One of the lowest paths was then tried in DFT. A path, or another reaction altogether, may exist. Beside those counts, a second search from 23 new starts, with another learned potential, offered DFT one further path. Paths that begin after some other reaction were refused. The lowest product was also sought by a second search, from new starts. In a further try DFT led the etchant to the bond along 5 open lines, which PET-MAD had helped to choose. On a line, one of the etchant's atoms was held near points 0.2 Å apart while the rest relaxed roughly, and was then let go. Saddles were sought freely from the humps of any line that ended as asked. Of 5 starts, 1 gave the step's new bonds with no other change, and 4 took the etchant to another atom or bond. That gave no whole path that could be used.", "zero_point_terms": "They are harmonic, from the vibrations of 9 atoms at and around the reacting bonds, with all the others held. DFT's are from central differences of 0.03 Å, which soften the turning of an X–H, so that a free H₂'s or HF's reads up to about 200i cm⁻¹. "}, "known_errors": ["For five abstractions of H from silanes and germane by H or Br atoms in the gas, whose measured activation energies are 0.03 to 0.22 eV, r²SCAN+rVV10 and HSE06-D3(BJ) gave no barrier, and CCSD(T) on r²SCAN+rVV10's paths was 67% too low, so all missed our mark. The highest step of one atom's removal didn't predict the measured activation energies of eight whole etches of Si and SiO₂, and missed our mark. Three of those, all by halogens or their atoms, had a stage for which no path to a stable product was found, and the other five were off by 0.8 eV on average (about 80%). These checks, and any counts of repeated searches, are from calculations in our DFT code, another code. The quickest 26 of 28 steps that were searched afresh in both codes had the same sort of outcome, though in one a search found only a part of the path. Their r²SCAN+rVV10 barriers and other energies differed by a mean 0.018 eV (under 2%), and by at most 0.05 eV but for two reaction energies (0.13 and 0.28 eV), whose searches probably found different products. The other 2 weren't compared.", "In a random 44 steps with a whole barrier, a harder search from another seed moved that by a mean 0.04 eV (3%), and lowered no highest saddle by over 0.05 eV, but in two it found only a barrier 0.3 or 0.5 eV (5 or 48%) higher. Of eight with a partial or stray path, it lowered one by 1.05 eV (75% of those barriers' mean). Of 11 with no barrier, it gave a saddle in one. ", "Energies are electronic ones, extrapolated to no smearing, with no zero-point, thermal or entropy terms and no spin–orbit coupling. They hold for this slab and coverage, and the slab's size wasn't varied for this case.", "So the lack of a path doesn't show that this step is hard."], "doubts": ["Semilocal DFT spreads an unpaired electron too widely, which usually lowers a radical's barriers, and can remove them.", "Some of these results are doubtful; see the notes after them."], "reacting_bonds": {"mechanism_searched": "The radical binds to the reacting Ge atom, and the bond parts. An attack on the bond's other atom is another step.", "where_the_product's_search_began": "directly", "bonds_to_form": ["Ge72–H76"], "bonds_to_break": ["Ge72–Si46"]}, "outcome": "No path for this step was found, so the barrier is unknown. The search ended thus: “It reacted in another way first.” The product is the lowest that a separate search with the potential found, relaxed by DFT. One line along which DFT led the etchant did end with the step's bonds made and parted, though it gave no saddle that leads there. In r²SCAN+rVV10 its rough points rose by up to 0.35 eV, and its top lay at +0.31 eV from the reactants apart. So from that line's start the barrier is probably no higher than that rise.", "values": [{"quantity": "barrier", "definition": "No path was found.", "eV": null}, {"quantity": "reaction energy", "definition": "The energy of the products apart less that of the reactants apart. It's negative where the step releases energy.", "eV": {"r²SCAN+rVV10": -0.72, "HSE06-D3(BJ)": -0.61, "rev-vdW-DF2": -0.79, "RPBE": -1.12}, "agreement": "The slab's 3 methods with dispersion agree on the sign, and span 0.18 eV, or 25% of r²SCAN+rVV10's value. RPBE, without dispersion, has the same sign as r²SCAN+rVV10.", "zero_point_term_to_add_eV": {"r²SCAN+rVV10": 0.19}}], "states": {"about": "All of these are r²SCAN+rVV10's, unless a key names another method. An atom's number is its place in the cell, and a bonded neighbour is any atom within about 1.3 times the sum of the covalent radii, which at a saddle can be a mere contact. Stiff vibrations are the harmonic ones above 1300 cm⁻¹, of the atoms around the reacting bonds alone. An atom's moment is that within its Voronoi cell. A slab's gap and edges are those of the whole thin slab at its k-points, surface states and underside included, so they aren't the material's own. Those points omit Γ, so they can overstate even the slab's gap, and serve only to compare states. Where a molecule has no bound empty level, its LUMO is a state of its box. The dipole is the whole cell's, and is positive where its positive end is on top. Bader's charges are left out where their basins were doubtful, and on a slab with covalent bonds between like atoms, where their signs can mislead. Hirshfeld's are on another scale, and are usually several times smaller. ", "in_order": [{"state": "the surface before the step", "is": "a minimum", "lengths_Å": {"Ge72–Si46": 2.37}, "stiff_vibrations_per_cm": [2116], "bonded_neighbours_Å": {"Si46": "Si45 2.34, Si37 2.34, Si43 2.35, Ge72 2.37", "Ge72": "H73 1.53, F75 1.75, F74 1.75, Si46 2.37"}, "hirshfeld_charges_e": {"Si46": 0.01, "Ge72": 0.43}, "gap_eV": {"r²SCAN+rVV10": 1.43, "HSE06-D3(BJ)": 1.85}, "band_edges_from_the_vacuum_eV": {"r²SCAN+rVV10": {"highest_filled": -5.51, "lowest_empty": -4.08}, "HSE06-D3(BJ)": {"highest_filled": -5.75, "lowest_empty": -3.9}}, "dipole_e_Å": -0.28}, {"state": "the arriving gas", "is": "an atom of H", "bonded_neighbours_Å": {"H76": "none"}, "hirshfeld_charges_e": {"H76": 0.0}, "moments_muB": {"molecule": 1.0, "H76": 1.0}}, {"state": "the surface after the step", "is": "a minimum", "bonded_neighbours_Å": {"Si46": "Si45 2.33, Si37 2.33, Si43 2.33"}, "hirshfeld_charges_e": {"Si46": 0.02}, "moments_muB": {"cell": 1.0, "Si46": 0.67}, "gap_eV": {"r²SCAN+rVV10": 1.12, "HSE06-D3(BJ)": 1.51}, "band_edges_from_the_vacuum_eV": {"r²SCAN+rVV10": {"highest_filled": -5.06, "lowest_empty": -3.94}, "HSE06-D3(BJ)": {"highest_filled": -5.3, "lowest_empty": -3.78}}, "dipole_e_Å": 0.0}, {"state": "the leaving gas", "is": "a molecule of GeH₂F₂", "lengths_Å": {"Ge72–H76": 1.52}, "stiff_vibrations_per_cm": [2183, 2207], "bonded_neighbours_Å": {"Ge72": "H76 1.52, H73 1.52, F75 1.73, F74 1.73", "H76": "Ge72 1.52"}, "hirshfeld_charges_e": {"Ge72": 0.56, "H76": -0.03}, "homo_lumo_gap_eV": {"r²SCAN+rVV10": 8.14, "HSE06-D3(BJ)": 8.9}}]}, "structures": {"about": "Positions in Å of the reacting groups and the atoms that hold them, with the vacuum along +z. The minima and saddles are r²SCAN+rVV10's. The slab is periodic in its plane, so two bonded atoms may be printed a cell apart.", "the surface before the step": "Si37 5.79 5.56 13.75; Si43 1.91 5.55 13.77; Si45 3.85 2.19 13.75; Si46 3.86 4.43 14.45; Ge72 3.83 4.44 16.83; H73 4.88 3.83 17.75; F74 3.69 6.11 17.33; F75 2.30 3.76 17.34", "the surface after the step": "Si37 5.77 5.55 13.77; Si43 1.92 5.55 13.77; Si45 3.85 2.21 13.77; Si46 3.85 4.44 14.44"}, "notes_on_the_results": {"doubts": ["One of the potential's lowest adsorbed complexes reacted as DFT relaxed it, by this step or another, so there may be a way with no barrier."]}, "run_times": ["relaxations with the learned potential PET-MAD and D3(BJ) (75 atoms): 60 s on 8 vCPUs (AMD EPYC).", "r²SCAN+rVV10 relaxation in VASP, with the learned potential PET-MAD choosing the steps, 3 runs (75 atoms): 1,028 to 1,159 s each on 16 vCPUs (AMD EPYC).", "r²SCAN+rVV10 single point in VASP, after a rough start in RPBE, 10 runs (71 to 76 atoms): 262 to 1,208 s each on 32 vCPUs (AMD EPYC, Intel Xeon).", "search for the step's paths with the learned potential PET-MAD and D3(BJ), 2 runs (76 atoms): 1,012 to 1,030 s each on 16 vCPUs (AMD EPYC).", "starts for a second search with the learned potential PET-MAD and D3(BJ), 2 runs (76 atoms): 116 to 179 s each on 8 vCPUs (AMD EPYC).", "searches for saddles and their ends with a learned potential, and not DFT, 2 runs (76 atoms): 32 to 95 s each on one shared H100.", "single points on a second search's paths with the learned potential PET-MAD and D3(BJ), 2 runs (76 atoms): 22 to 42 s each on 4 vCPUs (AMD EPYC).", "r²SCAN+rVV10 relaxation in VASP, with the learned potential PET-MAD choosing the steps, 7 runs (71 to 76 atoms): 402 to 2,879 s each on 32 vCPUs (AMD EPYC, Intel Xeon).", "r²SCAN+rVV10 relaxation of a molecule in VASP, with the learned potential PET-MAD choosing the steps, 3 runs (1 to 5 atoms): 103 to 277 s each on 8 vCPUs (AMD EPYC, Intel Xeon).", "r²SCAN+rVV10 single point of a molecule in VASP, after a rough start in RPBE, 3 runs (1 to 5 atoms): 102 to 146 s each on 8 vCPUs (AMD EPYC, Intel Xeon).", "r²SCAN+rVV10 search for saddles and their ends in VASP, with the learned potential PET-MAD choosing the steps, 2 runs (76 atoms): 13,288 to 78,177 s each on 32 vCPUs (AMD EPYC).", "search for the lowest product with the learned potential PET-MAD and D3(BJ), 2 runs (76 atoms): 63 to 223 s each on 16 vCPUs (AMD EPYC).", "first guesses at the step's saddles with the learned potential PET-MAD and D3(BJ) (76 atoms): 128 s on 16 vCPUs (AMD EPYC).", "relaxations with a learned potential, and not DFT (71 atoms): 4 s on one shared H100.", "checks of the proposed structures with the learned potential PET-MAD and D3(BJ) (76 atoms): 30 s on 8 vCPUs (AMD EPYC).", "rev-vdW-DF2 single point of a molecule in VASP, after a rough start in RPBE, 2 runs (1 to 5 atoms): 54 to 72 s each on 8 vCPUs (AMD EPYC, Intel Xeon).", "RPBE single point of a molecule in VASP, after a rough start in RPBE, 2 runs (1 to 5 atoms): 26 to 32 s each on 8 vCPUs (Intel Xeon).", "HSE06-D3(BJ) single point of a molecule in VASP, after a rough start in RPBE, 2 runs (1 to 5 atoms): 36 to 55 s each on 8 vCPUs (AMD EPYC, Intel Xeon).", "rev-vdW-DF2 single point in VASP, after a rough start in RPBE, 5 runs (71 to 76 atoms): 278 to 1,750 s each on 16 vCPUs (AMD EPYC, Intel Xeon).", "RPBE single point in VASP, after a rough start in RPBE, 5 runs (71 to 76 atoms): 185 to 971 s each on 16 vCPUs (AMD EPYC, Intel Xeon).", "HSE06-D3(BJ) single point in VASP, after a rough start in RPBE, 5 runs (71 to 76 atoms): 838 to 3,461 s each on 32 vCPUs (AMD EPYC).", "r²SCAN+rVV10 force constants by finite differences in VASP, 5 runs (71 to 76 atoms): 3,141 to 5,959 s each on 32 vCPUs (AMD EPYC, Intel Xeon).", "r²SCAN+rVV10 force constants by finite differences in VASP, 2 runs (1 to 5 atoms): 307 to 638 s each on 8 vCPUs (AMD EPYC).", "search for open lines to the bond with the learned potential PET-MAD and D3(BJ) (76 atoms): 232 s on 16 vCPUs (Intel Xeon).", "r²SCAN+rVV10 search for a direct attack in VASP, with the learned potential PET-MAD choosing the steps, 5 runs (76 atoms): 1,971 to 39,117 s each on 32 vCPUs (AMD EPYC, Intel Xeon)."]}